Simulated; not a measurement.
{"formula": "Ag2HfTeO6", "space_group": "R3", "property": "spin–orbit splittings at the band edges", "method": {"name": "r²SCAN with spin–orbit coupling", "program": "dft", "known_error": "In our tests on 11 semiconductors with no atom heavier than tellurium, r²SCAN's split-off energies were typically 5% under the measured ones (in Carrier and Wei, arXiv:cond-mat/0403409), while its gaps are usually too narrow, and its spin splittings have had only one test against measurement (Sakano et al., arXiv:1205.3005)."}, "notes": ["The bands, and so the gap, were made self-consistent with spin–orbit coupling, with no atom moved.", "Coordinates of k are in the reciprocal axes of the conventional cell.", "The remaining notes are on the crystal's structure and ground state.", "r²SCAN puts Cu's and Ag's filled d levels too high, so such a compound's gap is typically 0.8 to 1.5 eV too narrow, and can close."], "values": {"r²SCAN_gap_without_the_coupling_eV": 1.18, "r²SCAN_gap_with_the_coupling_eV": 1.14, "valence_top_at": "near k = (0.27, −0.04, 0.63)", "conduction_bottom_at": "Γ", "valence_spin_splitting_meV": 20, "conduction_spin_splitting_meV": 0, "conduction_spin_splitting_coefficient_α_eV_Å": "under 0.05"}, "structure": {"cell": {"a": 5.444, "c": 16.259}, "sites": [["Ag", "3a", 0, 0, 0], ["Ag", "3a", 0, 0, 0.2729], ["Hf", "3a", 0, 0, 0.4749], ["Te", "3a", 0, 0, 0.7951], ["O", "9b", 0.0625, 0.6991, 0.5335], ["O", "9b", 0.0658, 0.344, 0.398]], "relaxed_in": "r²SCAN", "starting_structure": "a calculated one, made by putting other elements into a structure from the Materials Project or the Crystallography Open Database and relaxing it with the learned potential PET-OMat"}, "ground_state": {"method": "r²SCAN", "program": "dft", "energy_above_hull_meV_per_atom": 42, "magnetic_order": "none"}, "notes_on_the_results": {"notes": ["Without the coupling, neither edge is a threefold level that lies clear of the other bands, so no split-off energy is given.", "Spins at the valence edge: the band's two branches lie 20 meV apart. The edge is a valley away from the k-points at which time reversal makes them meet, so it has no linear coefficient. Of such points the band comes nearest to the edge at Γ, 44 meV lower, near which its branches part by 2αk, with α of 0.41 eV Å along [0 0 1] and 0.08 across it.", "Spins at the conduction edge: the band's two branches lie within 1 meV of each other. Near Γ they have no splitting that is linear in k, or one with a coefficient under 0.05 eV Å. The fit gives about 0.013, which is too small to be resolved here."]}, "run_times": {"this_property": ["r²SCAN+SOC single point with band energies (10 atoms, 81 k-points, with a search for the band edges over many further k-points): 27 s on 16 vCPUs (AMD EPYC)."]}}